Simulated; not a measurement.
{"material": "amorphous Al₆₁Hf₃₀Zr₉ oxide", "family": "amorphous high-κ oxides", "design": {"base": "Al", "second": "Zr", "second_percent": 9, "third": "Hf", "third_percent": 30, "fourth": null, "fourth_percent": 0, "nitrogen": 0}, "nominal_atomic_percent": {"Al": 22.63, "Hf": 11.13, "O": 62.89, "Zr": 3.34}, "method": "One cell of this glass, which learned potentials quenched from the melt and DFT then relaxed. One cell's values scatter about the glass's. Springs kept the hot anions from pairing. So fast a quench leaves more disorder than a real glass has, and the composition may really crystallise or unmix. VASP then calculated the cells in r²SCAN+rVV10 at one k-point, without spin. A cell counts as relaxed if no force is over 0.15 eV/Å. A learned potential proposes how the ions follow a strain or a field, and directions in which it slides are pinned. That can leave one cell's modulus a fifth too high. The moduli are Voigt's averages, an upper bound. Neighbours are counted within 1.32 times the cation's usual distance to its three nearest anions, and their means are over the cations. The mean bond length averages each kind of bond's median. The formation energy is from the elements' crystals and molecules, whose runs had their own cutoff and k-meshes, with no correction. The electrons' responses are plain r²SCAN's. The spectrum is of independent electrons on a finer mesh, with the empty bands raised by HSE06's shift. Tauc's line is fitted where α is 30,000 to 200,000 per cm, and no gap is given where it ends well below the cells' lowest transitions. The index is at 633 nm, from ε∞ in a finite field, with that spectrum's dispersion.", "check_against_measurements": {"summary": "Against measurements on dense films and bulk glasses of oxides and oxynitrides, this method's mean error, and its root-mean-square error in a change, were: density 1% low and 5% (45 cases); Young's modulus 18% low and 21% (29 cases); index 1% high and 3% (34 cases); dielectric constant κ 3% low and 37% (76 cases); Tauc gap 13% low and 23% (31 cases, and 1 with no value). Over amorphous materials of all sorts, they were 1% high and 2% for 50 bond lengths, and 1% high and 13% for 53 coordination numbers. No formation energy or thermal conductivity was compared.", "properties": {"density": {"bar": "met", "least_change_taken_as_resolved": "12%"}, "Young's modulus": {"bar": "missed, with an error in a change of 21% (23% among films), against a bar of 11% and 64% for predicting no change", "least_change_taken_as_resolved": "26%"}, "refractive index": {"bar": "missed, with an error in a change of 4.1% among films, against a bar of 3.5% and 19% for predicting no change", "least_change_taken_as_resolved": "7%"}, "dielectric constant κ": {"bar": "missed, with an error in a change of 37% (45% among films), against a bar of 15% and 90% for predicting no change", "least_change_taken_as_resolved": "57%"}, "Tauc gap": {"bar": "missed, with an error in a change of 23%, against a bar of 9% and 39% for predicting no change", "least_change_taken_as_resolved": "26%"}, "mean bond length": {"bar": "missed, with an error in a change of 2.7% among films, against a bar of 2% and 22% for predicting no change", "least_change_taken_as_resolved": "4%"}, "mean coordination number": {"bar": "missed, with an error in a change of 13% (15% among films), against a bar of 10% and 69% for predicting no change", "least_change_taken_as_resolved": "17%"}}}, "atoms_in_the_cell": {"Al": 22, "Hf": 11, "O": 63, "Zr": 4}, "density_g_per_cm3": 5.492, "youngs_modulus_gpa": 122.921, "mean_coordination": 5.162, "mean_bond_length_angstrom": 1.942, "formation_energy_ev_per_atom": -3.396, "static_dielectric_constant": 12.018, "refractive_index": 1.856, "tauc_gap_ev": 5.539, "bulk_modulus_gpa": 115.294, "shear_modulus_gpa": 46.48, "electronic_dielectric_constant": 3.368, "hse06_gap_between_levels_at_gamma_ev": 5.335, "failures": [], "structure_from_the_learned_potential": {"cubic_cell_side_angstrom": 10.596, "positions_angstrom": {"Al": [[6.528, 6.456, 5.757], [10.368, 10.248, 3.269], [7.005, 3.84, 4.041], [9.268, 3.168, 2.035], [2.704, 9.679, 4.067], [7.765, 6.096, 2.613], [4.129, 2.412, 7.599], [5.121, 5.009, 8.181], [1.753, 1.803, 3.648], [10.121, 7.303, 1.955], [0.249, 9.777, 9.308], [6.187, 0.22, 8.187], [4.909, 7.607, 10.355], [10.574, 6.739, 9.155], [1.558, 0.206, 1.035], [4.449, 2.81, 2.661], [5.703, 4.693, 0.569], [8.231, 5.103, 7.359], [6.522, 2.986, 6.409], [4.866, 9.111, 5.752], [3.64, 2.319, 10.344], [0.382, 2.476, 9.975]], "Hf": [[3.083, 5.788, 5.756], [8.057, 9.031, 0.837], [2.696, 5.054, 9.541], [1.003, 9.033, 6.43], [4.991, 7.018, 3.201], [7.1, 0.697, 3.511], [3.357, 9.745, 8.899], [0.727, 1.647, 6.893], [8.409, 9.507, 5.874], [7.718, 7.932, 8.45], [1.82, 4.913, 2.722]], "O": [[8.064, 4.325, 2.739], [6.425, 9.957, 5.164], [10.187, 2.437, 8.39], [7.158, 4.763, 5.574], [3.524, 5.686, 7.711], [3.258, 7.635, 9.591], [8.919, 6.315, 8.647], [4.242, 3.572, 9.033], [6.624, 8.087, 10.084], [8.829, 10.328, 4.086], [5.704, 1.567, 7.151], [4.306, 7.774, 1.446], [0.697, 0.931, 2.443], [0.334, 0.745, 10.35], [3.918, 1.114, 8.969], [0.973, 5.385, 8.831], [3.519, 5.883, 3.712], [9.632, 5.158, 6.345], [6.568, 5.969, 7.686], [2.568, 5.622, 0.885], [5.372, 1.289, 2.581], [9.109, 9.147, 9.709], [5.369, 3.896, 3.604], [2.739, 3.124, 2.982], [7.534, 7.731, 6.423], [1.704, 9.435, 10.379], [1.503, 4.899, 4.816], [4.385, 8.956, 3.753], [9.895, 8.085, 5.743], [7.158, 2.276, 4.883], [7.032, 3.941, 10.366], [7.627, 9.874, 7.71], [6.101, 5.894, 1.794], [9.394, 6.481, 3.388], [2.41, 9.45, 2.137], [5.004, 9.479, 7.654], [0.431, 8.233, 8.297], [0.248, 7.126, 0.277], [3.149, 1.03, 0.92], [4.563, 3.365, 0.954], [1.17, 6.963, 2.653], [1.695, 7.124, 5.974], [8.384, 7.161, 1.304], [1.541, 10.474, 7.995], [0.173, 3.935, 2.498], [0.964, 9.548, 4.372], [4.618, 9.62, 10.463], [0.637, 1.917, 4.975], [4.863, 7.17, 5.608], [6.962, 0.958, 9.613], [9.576, 3.063, 0.278], [7.705, 3.431, 7.697], [3.136, 0.732, 3.791], [10.084, 10.507, 6.624], [9.878, 9.139, 1.941], [8.365, 1.693, 2.376], [6.626, 9.732, 2.051], [3.063, 9.423, 5.877], [4.991, 3.88, 6.699], [4.998, 5.793, 9.917], [2.504, 2.431, 7.006], [2.004, 3.131, 10.149], [6.832, 6.801, 3.988]], "Zr": [[2.182, 7.72, 0.926], [4.457, 10.185, 1.848], [10.508, 6.236, 5.066], [8.063, 2.572, 9.52]]}}, "structure_relaxed_by_dft": {"cubic_cell_side_angstrom": 10.592, "positions_angstrom": {"Al": [[6.537, 6.447, 5.755], [10.364, 10.251, 3.265], [6.989, 3.837, 4.035], [9.257, 3.172, 2.031], [2.709, 9.693, 4.073], [7.764, 6.096, 2.602], [4.129, 2.408, 7.594], [5.115, 5.01, 8.178], [1.737, 1.82, 3.651], [10.115, 7.307, 1.953], [0.251, 9.776, 9.292], [6.181, 0.216, 8.19], [4.91, 7.602, 10.36], [10.571, 6.735, 9.155], [1.562, 0.209, 1.029], [4.432, 2.788, 2.658], [5.695, 4.69, 0.575], [8.233, 5.105, 7.381], [6.521, 2.996, 6.409], [4.872, 9.103, 5.746], [3.639, 2.317, 10.339], [0.381, 2.483, 9.966]], "Hf": [[3.086, 5.768, 5.746], [8.059, 9.041, 0.826], [2.701, 5.051, 9.54], [1.012, 9.017, 6.421], [4.995, 7.017, 3.21], [7.096, 0.695, 3.513], [3.35, 9.732, 8.881], [0.707, 1.651, 6.884], [8.417, 9.5, 5.869], [7.71, 7.934, 8.447], [1.822, 4.918, 2.706]], "O": [[8.052, 4.321, 2.736], [6.423, 9.95, 5.157], [10.171, 2.44, 8.385], [7.14, 4.746, 5.576], [3.517, 5.691, 7.708], [3.257, 7.63, 9.595], [8.916, 6.317, 8.652], [4.237, 3.567, 9.027], [6.618, 8.087, 10.083], [8.831, 10.332, 4.088], [5.708, 1.569, 7.159], [4.308, 7.773, 1.453], [0.702, 0.934, 2.438], [0.342, 0.747, 10.335], [3.922, 1.103, 8.97], [0.965, 5.371, 8.839], [3.514, 5.882, 3.702], [9.617, 5.172, 6.346], [6.562, 5.966, 7.69], [2.577, 5.623, 0.889], [5.37, 1.278, 2.576], [9.116, 9.135, 9.685], [5.351, 3.882, 3.597], [2.725, 3.126, 2.963], [7.542, 7.718, 6.422], [1.703, 9.432, 10.371], [1.508, 4.89, 4.809], [4.381, 8.96, 3.757], [9.898, 8.084, 5.722], [7.143, 2.271, 4.88], [7.025, 3.938, 10.37], [7.619, 9.874, 7.701], [6.097, 5.901, 1.79], [9.391, 6.476, 3.378], [2.415, 9.456, 2.142], [5.01, 9.46, 7.649], [0.454, 8.22, 8.293], [0.255, 7.124, 0.282], [3.157, 1.028, 0.918], [4.561, 3.354, 0.955], [1.172, 6.972, 2.66], [1.702, 7.116, 5.961], [8.378, 7.169, 1.297], [1.547, 10.468, 7.98], [0.164, 3.947, 2.486], [0.967, 9.561, 4.371], [4.614, 9.607, 10.45], [0.608, 1.938, 4.965], [4.867, 7.158, 5.594], [6.959, 0.933, 9.632], [9.574, 3.064, 0.277], [7.696, 3.433, 7.709], [3.127, 0.758, 3.814], [10.077, 10.499, 6.634], [9.875, 9.145, 1.935], [8.356, 1.694, 2.366], [6.629, 9.717, 2.051], [3.066, 9.416, 5.885], [4.976, 3.879, 6.699], [4.985, 5.787, 9.915], [2.497, 2.414, 7.013], [2.004, 3.125, 10.151], [6.841, 6.79, 3.989]], "Zr": [[2.185, 7.727, 0.933], [4.469, 10.173, 1.832], [10.508, 6.226, 5.058], [8.055, 2.562, 9.528]]}}, "run_times": ["melt and quench on the learned potential PET-MAD-S 1.6 (with VASP's single points, to correct its pressure), 6 runs (97 to 102 atoms): 7,109 to 8,109 s each on 4 vCPUs (AMD EPYC).", "r²SCAN+rVV10 relaxation in VASP, 6 runs (97 to 102 atoms): 362 to 947 s each on 16 vCPUs (AMD EPYC, Intel Xeon).", "r²SCAN response to a field in VASP, 4 runs (97 to 102 atoms): 621 to 2,028 s each on 16 vCPUs (AMD EPYC, Intel Xeon).", "r²SCAN+rVV10 force constants in VASP, 4 runs (97 to 102 atoms): 512 to 631 s each on 16 vCPUs (AMD EPYC, Intel Xeon).", "r²SCAN+rVV10 elastic constants in VASP, 6 runs (97 to 102 atoms): 672 to 2,283 s each on 16 vCPUs (AMD EPYC, Intel Xeon).", "HSE06 levels in VASP, 4 runs (97 to 102 atoms): 154 to 239 s each on 16 vCPUs (AMD EPYC, Intel Xeon).", "r²SCAN optical spectrum in VASP, 4 runs (97 to 102 atoms): 417 to 863 s each on 16 vCPUs (AMD EPYC)."]}